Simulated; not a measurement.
{"formula": "Ni3Al2", "space_group": "P6_3/mmc", "property": "optical response and colour of a metal", "method": {"name": "r²SCAN", "program": "dft", "known_error": "In our tests on 21 metals, its reflectance near 633 nm missed the measured one by 4 percentage points in the median, but by 19 to 28 in copper, TiN and AuAl₂, and in an earlier test by 38 in VN."}, "notes": ["The spectrum is that of independent particles, without local fields or spin–orbit coupling. The free electrons' damping isn't calculated, but taken as 0.1 eV. The transitions between bands are smeared by 0.1 eV, and their lifetimes, which would smooth peaks and dips, are left out.", "A reflectance is a flat surface's at normal incidence, and the colour is that of its mirror reflection in daylight. They and ε are means over polarisations. The film is free-standing and has that mean ε, and the sunlight is AM1.5G. The sphere is far smaller than the wavelength, and a value for a range is a mean over photon energy.", "The lowest plasmon is taken as the first energy at which ε₁ rises through zero with an ε₂ under 2, or under 5 if that zero is sharp. The strongest peak of energy loss can lie far higher. Over 8 eV ε₁ often grazes zero, so the plasmon can be many eV wide, and another zero could have counted. Its energy hasn't been tested against measurement."], "caution": "The crystal's structure or ground state is in some doubt; see the notes after the results.", "structure": {"cell": {"a": 4.92, "c": 12.012}, "sites": [["Ni", "12k", 0.1658, 0.3316, 0.0868], ["Al", "2b", 0, 0, 0.25], ["Al", "2c", "1/3", "2/3", 0.25], ["Al", "4f", "1/3", "2/3", 0.5866]], "relaxed_in": "r²SCAN", "starting_structure": "a guess, made by putting other elements into a known structure and scaling its cell"}, "values": {"unscreened_plasma_energy_of_free_electrons_eV": 2.47, "least_unscreened_plasma_energy_over_polarisations_eV": 2.24, "polarisation_of_plasmon_and_onset": "along c", "lowest_plasmon_eV": 17.39, "interband_onset_eV": null, "reflectance_percent": {"450 nm": 56, "550 nm": 63, "633 nm": 69, "650 nm": 69}, "permittivity_at_633_nm": {"ε1": -13, "ε2": 21}, "interband_ε2": {"0.5 eV": 141, "0.75 eV": 67, "1 eV": 45, "1.25 eV": 40, "1.5 eV": 34, "2 eV": 19, "3 eV": 8.1, "5 eV": 8.6}, "plasmonic_quality_−ε1/ε2_at_633_nm": 0.64, "colour_CIELAB": {"L*": 84, "a*": 2, "b*": 7, "C*": 7}, "sunlight_absorbed_by_an_opaque_piece_percent": 36, "daylight_through_a_10_nm_film_percent": 26, "width_of_hyperbolic_range_eV": 0.0, "absorption_of_a_small_sphere_in_water_um2_per_um3": {"400 to 700 nm": 20, "700 to 1350 nm": 3.9}, "mean_interband_ε2_from_800_to_2500_nm": 57}, "ground_state": {"method": "r²SCAN", "program": "dft", "energy_above_hull_meV_per_atom": 91, "magnetic_order": "none"}, "notes_on_the_results": {"notes": ["The free electrons' plasma energy is 2.47 eV (2.2 across c and 2.9 along c). The plasmon is given for light polarised along c, where the crystal conducts best. That polarisation's ε₁ first rises through zero at 0.19 eV, but with an ε₂ of 119 that is too damped to count as a plasmon. The lowest zero that is sharp, or has little loss, is the plasmon at 17.39 eV.", "Up to 8 eV, the mean ε₂ of the transitions between bands has local peaks of 159 at 0.4 eV and 8.7 at 4.1 eV. For light polarised along c, the ε₂ of the transitions between bands is already over 1 at 0.3 eV, the lowest energy that is looked at, so no onset is given. A clear window, in which it stays under 1 just above the plasmon, is looked for only where the plasmon lies under 5 eV.", "At 633 nm, depending on the polarisation, it reflects 67% across c and 71% along c, a contrast of 4 points.", "Between 0.5 and 5 eV, a small sphere of it in water absorbs with its most prominent peak at 3.36 eV, where its cross-section for each volume is 49 μm² per μm³ and ε is −3.1 + 5.6i for the polarisation that absorbs most. The sphere's plasmon needs ε₁ near −3.5 and a small ε₂.", "From 4.15 eV to 5.25 eV, ε₁ is negative for one polarisation and positive for another, and that is the widest of several such stretches. But to count as hyperbolic it has to be larger in size than ε₂ in both, and no such range is 0.05 eV wide. Within that stretch it comes nearest at 4.80 eV, where ε is 1.8 + 8.5i across c and −2.1 + 8.0i along c.", "The remaining notes are on the crystal's structure and ground state.", "Another structure of this formula, one from the Materials Project in space group P4/mmm, lies 31 meV per atom below the crystal."]}, "run_times": {"this_property": ["r²SCAN single point with independent-particle optics (20 atoms, 324 k-points, 261 bands, k·p interpolation between the k-points): 2.6 min on 4 vCPUs (AMD EPYC)."]}}